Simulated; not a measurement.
{"series": "CH2NC*, on the clean faces of conductors", "what_changes": "the face", "about": "These values are gathered from the members' own records, and the series may have further members that aren't given here. A pair of members is compared in the methods that have both. The methods disagree on it if two put it in opposite orders, each by more than any stated margin, and it's otherwise too close to tell if one is within that margin. Signs are counted likewise. A percentage is null where the mean size is within the margin. Agreement between methods doesn't show that they're right.", "quantities": [{"quantity": "the energy of 2 CH4(g) + NH3(g) → CH2NC* + 4.5 H2(g), in eV", "methods_and_checks": ["Plane-wave PAW DFT. rev-vdW-DF2 made the structures and vibrations, from starts that learned potentials proposed, and r²SCAN+rVV10, optB88-vdW and RPBE are single points on those structures. optB88-vdW is close kin to rev-vdW-DF2, so their agreement shows little, and RPBE has no dispersion, so it binds large fragments too weakly. A star marks what is adsorbed. Each fragment is alone in its cell on a clean face, where a film that grows is crowded and rough. Energies are electronic, with no zero-point energy unless they say so. Against 9 binding energies of H, O and small molecules on Ru, Rh and Ir, derived from measurements, the mean absolute error was 0.33 eV (29% of the mean size) in rev-vdW-DF2, 0.49 (43%) in r²SCAN+rVV10, 0.33 (29%) in optB88-vdW and 0.29 (25%) in RPBE. In rev-vdW-DF2, all of them were too strong. RPBE's error is mostly that of NH₃ and two alkanes, which it binds too weakly or not at all. In rev-vdW-DF2, 7 differences between them of over 0.2 eV (0.61 on average) were 25% off, and 100% had the right sign. So rev-vdW-DF2 missed our pass mark (0.2 eV and 25%, with differences under 50% off and 85% right in sign). Trends between faces are barely tested. No measured case had a halogen, a precursor or a large ligand, or was on Mo or a compound."], "members": [{"member": "C54-TiSi₂(131)", "rev-vdW-DF2": 2.66, "r²SCAN+rVV10": 3.12, "optB88-vdW": 2.57, "RPBE": 3.55}, {"member": "Co(0001)", "rev-vdW-DF2": 3.22, "r²SCAN+rVV10": 3.91, "optB88-vdW": 3.21, "RPBE": 4.25}, {"member": "CoAl(110)", "rev-vdW-DF2": 2.82, "r²SCAN+rVV10": 3.2, "optB88-vdW": 2.81, "RPBE": 3.56}, {"member": "CoSi(100)", "rev-vdW-DF2": 3.11, "r²SCAN+rVV10": 3.45, "optB88-vdW": 3.03, "RPBE": 3.99}, {"member": "CoSi₂(111)", "rev-vdW-DF2": 3.47, "r²SCAN+rVV10": 3.79, "optB88-vdW": 3.42, "RPBE": 4.32}, {"member": "CsCl-type RuSi(110)", "rev-vdW-DF2": 3.54, "r²SCAN+rVV10": 3.99, "optB88-vdW": 3.54, "RPBE": 4.56}, {"member": "Cu(111)", "rev-vdW-DF2": 4.19, "r²SCAN+rVV10": 4.54, "optB88-vdW": 4.13, "RPBE": 4.9}, {"member": "Ir(111)", "rev-vdW-DF2": 2.72, "r²SCAN+rVV10": 3.05, "optB88-vdW": 2.71, "RPBE": 3.55}, {"member": "IrAl(110)", "rev-vdW-DF2": 3.05, "r²SCAN+rVV10": 3.33, "optB88-vdW": 3.05, "RPBE": 3.96}, {"member": "IrSi(011)", "rev-vdW-DF2": 2.85, "r²SCAN+rVV10": 3.22, "optB88-vdW": 2.8, "RPBE": 3.71}, {"member": "MnP-type RhSi(011)", "rev-vdW-DF2": 3.21, "r²SCAN+rVV10": 3.65, "optB88-vdW": 3.14, "RPBE": 4.1}, {"member": "Mo(110)", "rev-vdW-DF2": 1.84, "r²SCAN+rVV10": 2.11, "optB88-vdW": 1.88, "RPBE": 2.98}, {"member": "Mo(111)", "rev-vdW-DF2": 1.9, "r²SCAN+rVV10": 2.19, "optB88-vdW": 1.96, "RPBE": 3.08}, {"member": "Mo₅Si₃(110)", "rev-vdW-DF2": 3.0, "r²SCAN+rVV10": 3.49, "optB88-vdW": 2.91, "RPBE": 3.67}, {"member": "Ni(111)", "rev-vdW-DF2": 3.12, "r²SCAN+rVV10": 3.71, "optB88-vdW": 3.07, "RPBE": 3.94}, {"member": "NiSi(010)", "rev-vdW-DF2": 2.7, "r²SCAN+rVV10": 2.92, "optB88-vdW": 2.66, "RPBE": 3.69}, {"member": "NiSi(111)", "rev-vdW-DF2": 2.66, "r²SCAN+rVV10": 2.86, "optB88-vdW": 2.64, "RPBE": 3.73}, {"member": "NiSi₂(111)", "rev-vdW-DF2": 3.64, "r²SCAN+rVV10": 3.99, "optB88-vdW": 3.55, "RPBE": 4.46}, {"member": "Rh(111)", "rev-vdW-DF2": 2.81, "r²SCAN+rVV10": 3.16, "optB88-vdW": 2.79, "RPBE": 3.64}, {"member": "RhAl(110)", "rev-vdW-DF2": 3.56, "r²SCAN+rVV10": 3.94, "optB88-vdW": 3.54, "RPBE": 4.48}, {"member": "Ru(0001)", "rev-vdW-DF2": 2.51, "r²SCAN+rVV10": 2.84, "optB88-vdW": 2.54, "RPBE": 3.49}, {"member": "RuAl(110)", "rev-vdW-DF2": 2.81, "r²SCAN+rVV10": 3.15, "optB88-vdW": 2.79, "RPBE": 3.55}, {"member": "ScSi(010)", "rev-vdW-DF2": 2.89, "r²SCAN+rVV10": 3.34, "optB88-vdW": 2.75, "RPBE": 3.84}, {"member": "W(110)", "rev-vdW-DF2": 1.73, "r²SCAN+rVV10": 1.89, "optB88-vdW": 1.81, "RPBE": 2.85}, {"member": "β-Mo₂N(001)", "note": "It had the program's warning on its electronic state: density in vacuum.", "rev-vdW-DF2": 1.86, "r²SCAN+rVV10": 2.21, "optB88-vdW": 1.87, "RPBE": 3.1}, {"member": "δ-Ni₂Si(100)", "rev-vdW-DF2": 3.27, "r²SCAN+rVV10": 3.6, "optB88-vdW": 3.2, "RPBE": 4.1}, {"member": "ε-TaN(10-11)", "rev-vdW-DF2": 1.73, "r²SCAN+rVV10": 2.01, "optB88-vdW": 1.61, "RPBE": 2.78}, {"member": "η₂-CuAl(001)", "rev-vdW-DF2": 3.17, "r²SCAN+rVV10": 3.63, "optB88-vdW": 3.0, "RPBE": 4.14}], "agreement": {"margin": 0.05, "all methods but RPBE": {"on_each_member's_sign": {"agree": 28, "disagree": 0}, "on_each_pair's_order": {"agree": 333, "disagree": 9, "too_close_to_tell": 36}}, "all methods": {"on_each_member's_sign": {"agree": 28, "disagree": 0}, "on_each_pair's_order": {"agree": 316, "disagree": 20, "too_close_to_tell": 42}}, "r²SCAN+rVV10 against rev-vdW-DF2": {"on_each_member's_sign": {"agree": 28, "disagree": 0}, "on_each_pair's_order": {"agree": 342, "disagree": 4, "too_close_to_tell": 32}, "mean_difference": 0.366, "mean_absolute_difference_as_percent_of_the_mean_size": 12.8, "mean_absolute_difference_in_changes_between_members_as_percent_of_their_mean_size": 17.7}, "optB88-vdW against rev-vdW-DF2": {"on_each_member's_sign": {"agree": 28, "disagree": 0}, "on_each_pair's_order": {"agree": 345, "disagree": 1, "too_close_to_tell": 32}, "mean_difference": -0.0379, "mean_absolute_difference_as_percent_of_the_mean_size": 1.9, "mean_absolute_difference_in_changes_between_members_as_percent_of_their_mean_size": 9.6}, "RPBE against rev-vdW-DF2": {"on_each_member's_sign": {"agree": 28, "disagree": 0}, "on_each_pair's_order": {"agree": 331, "disagree": 9, "too_close_to_tell": 38}, "mean_difference": 0.926, "mean_absolute_difference_as_percent_of_the_mean_size": 32.4, "mean_absolute_difference_in_changes_between_members_as_percent_of_their_mean_size": 24.1}}}]}